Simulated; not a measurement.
{"formula": "CaNiAsH2", "space_group": "P6_3/mmc", "property": "orbital make-up of the electronic states", "method": {"name": "r²SCAN, with Löwdin's projections of the states", "program": "our DFT code", "known_error": "In our tests on 61 crystals, our DFT code and VASP agreed within 0.05 eV on a centre and 1 point on a share nine times in ten, but another choice of orbitals often changes a share by 10 to 60% of itself, and typically moves a centre by 0.1 eV, or by 0.3 for an early metal's d and 0.7 for a metal's p."}, "notes": ["Our DFT code projects the states on free atoms' orbitals, made orthogonal by Löwdin's method, and our own script averages over energy, so counts and shares are approximate.", "A shell's centre is the mean energy of the middle 80% of its filled states, over all its element's atoms, and its marks are the means around their 10% and 90% points. Its count includes its share of the bonds, so a formally empty shell has one too.", "Energies are from the Fermi level, and states are counted down to −12 eV, or −17 for As 4s and As 4p. A shell may have gaps between its marks, so its centre is a mean and needn't be a level. Weight in a distant band can pull a mark far out, and the centre too.", "Densities of states are of both spins, and are converged to about 5%, except beside narrow peaks and in dips. Those at the Fermi level are averaged over about 0.1 eV, so beside a steep edge they take in its tail.", "The rest of the states lies in shells that aren't named, such as most elements' outer s, or in no orbital, as between the atoms. Most metals' empty p shells aren't projected on, so their neighbours' counts and shares take in part of that weight.", "The empty d shell of Ca is projected on for the shares, and not for the counts.", "The d shell of Ca is wide enough to take in part of the neighbours' states, so its weight at the Fermi level can be too high."], "values": {"filled_shells": {"Ni 3d": {"electrons_per_atom": 8.9, "centre_eV": -2.51, "lower_mark_eV": -4.3, "upper_mark_eV": -1.0}, "As 4s": {"electrons_per_atom": 1.7, "centre_eV": -11.26, "lower_mark_eV": -12.0, "upper_mark_eV": -7.3}, "As 4p": {"electrons_per_atom": 4.1, "centre_eV": -3.18, "lower_mark_eV": -6.0, "upper_mark_eV": -0.6}, "H 1s": {"electrons_per_atom": 1.3, "centre_eV": -5.17, "lower_mark_eV": -7.0, "upper_mark_eV": -2.8}}, "states_at_the_fermi_level_per_eV_per_atom": 0.2, "mean_states_per_eV_per_atom_in_ranges_from_the_fermi_level": {"−1.5 to 0 eV": 0.44, "−0.3 to 0 eV": 0.23, "0 to 0.3 eV": 0.2, "0 to 1.5 eV": 0.17}, "shares_at_the_fermi_level_percent": {"As 4p": 38, "Ni 3d": 36, "Ca 3d": 13, "H 1s": 7, "As 4s": 1, "the rest": 5}, "states_at_the_fermi_level_per_eV_per_atom_of_its_element": {"Ca 3d": 0.13, "Ni 3d": 0.37, "As 4s": 0.015, "As 4p": 0.39, "H 1s": 0.033}}, "structure": {"cell": {"a": 4.085, "c": 8.261}, "sites": [["Ca", "2a", 0, 0, 0], ["Ni", "2c", "1/3", "2/3", 0.25], ["As", "2d", "1/3", "2/3", 0.75], ["H", "4f", "1/3", "2/3", 0.0627]], "relaxed_in": "r²SCAN", "starting_structure": "a calculated one, made by putting other elements into a structure from the Materials Project or the Crystallography Open Database and relaxing it with the learned potential PET-OMat"}, "ground_state": {"method": "r²SCAN", "program": "our DFT code", "energy_above_hull_meV_per_atom": 0, "magnetic_order": "none"}, "notes_on_the_results": {"notes": ["Within 1.5 eV of the Fermi level the density of states, per eV and atom and averaged over about 0.1 eV, is highest (0.69) at −0.80 eV. It stays above half of that from −1.68 to −0.53 eV, which reaches beyond those 1.5 eV. Within 1.5 eV of the Fermi level it is lowest (0.078) at +1.20 eV."]}, "run_times": {"this_property": ["Our DFT code, r²SCAN single point with density of states, 2 runs (10 atoms, 500 k-points, 2,888-point k-mesh for the density of states): 8 to 18 s each on 16 vCPUs.", "Of these, the runs added for the analysis of the shells (methods run: r²SCAN) used 4.8 vCPU-minutes.", "Of these, the runs added for the analysis of the Fermi level (methods run: r²SCAN) used 2.1 vCPU-minutes.", "A calculation may also rest on runs that weren't added for it."]}}